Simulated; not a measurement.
{"formula": "AgTaO3", "space_group": "R-3", "property": "effective masses", "method": {"name": "r²SCAN without spin–orbit coupling or phonons, as the bare bands' conductivity masses, averaged over each edge's carriers at 300 K", "program": "The DFT code and BoltzTraP2 26.3.1", "known_error": "In our tests against HSE06 with spin–orbit coupling, r²SCAN's mean masses were 8% off for the electrons of 12 semiconductors and 13% off for the holes of nine, which were mostly too light."}, "notes": ["A carrier's mass is the harmonic mean over directions.", "The distance to the next band is the least at one k-point, among the states within 0.1 eV of the edge.", "Spin–orbit coupling on its heavy atoms can change the masses markedly.", "Coordinates of k are in the reciprocal axes of the conventional cell.", "The remaining notes are on the crystal's structure and ground state.", "r²SCAN puts Cu's and Ag's filled d levels too high, so such a compound's gap is typically 0.8 to 1.5 eV too narrow, and can close."], "values": {"electron_mass_mₑ": 0.88, "electron_masses_by_direction_mₑ": {"in the ab plane": 1.8, "along c": 0.43}, "electron_density_of_states_mass_mₑ": 1.1, "effective_density_of_conduction_states_at_300_K_per_cm3": 2.7e+19, "conduction_bottom_at": "Γ", "distance_to_the_next_conduction_band_eV": 1.31, "hole_mass_mₑ": 2.7, "hole_masses_by_direction_mₑ": {"in the ab plane": 4.0, "along c": 1.6}, "hole_density_of_states_mass_mₑ": 9.9, "effective_density_of_valence_states_at_300_K_per_cm3": 7.8e+20, "valence_top_at": "near k = (0.27, −0.08, 0.65)", "distance_to_the_next_valence_band_eV": 0.0}, "structure": {"cell": {"a": 5.355, "c": 16.424}, "sites": [["Ag", "6c", 0, 0, 0.1397], ["Ta", "6c", 0, 0, 0.3454], ["O", "18f", 0.0099, 0.3972, 0.9323]], "relaxed_in": "r²SCAN", "starting_structure": "a calculated one from the Open Quantum Materials Database"}, "ground_state": {"method": "r²SCAN", "program": "dft", "energy_above_hull_meV_per_atom": 23, "magnetic_order": "none"}, "notes_on_the_results": {"notes": ["The remaining notes are on the crystal's structure and ground state.", "The crystal lies 23 meV per atom above another structure of this formula, one from the Materials Project in space group R-3c."]}, "run_times": {"this_property": ["r²SCAN single point with band energies, 2 runs (10 atoms, 81 k-points): 4 s (bands at 1 k-point) and 8 s (bands at 74 k-points) on 4 vCPUs.", "r²SCAN single point with band energies, 4 runs (10 atoms, 81 k-points): from 7 s (bands at 296 k-points) to 10 s (bands at 265 k-points) on 16 vCPUs, summing to 33 s.", "BoltzTraP2, band interpolation and Boltzmann transport (10 atoms, 5 bands, 599 irreducible k-points): 12 s on 4 vCPUs (AMD EPYC).", "Together these used 10 vCPU-minutes."]}}